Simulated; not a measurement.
{"formula": "CuGeP2", "space_group": "I-42d", "property": "plasma frequency and Fermi velocity", "method": {"name": "r²SCAN", "program": "The DFT code and BoltzTraP2 26.3.1", "known_error": "In our tests on 28 metals, its plasma frequencies missed the measured ones by 13% in the median and were mostly too high, most of all in the magnets Fe and FeSn, at 1.7 and 2.6 times the measured."}, "notes": ["BoltzTraP2 interpolated the bands from 153 irreducible k-points. The sums over the Fermi surface are at 300 K, without spin–orbit coupling. The plasma frequency is Drude's, unscreened. All electrons are taken to have one mean free path λ, which isn't calculated. Correlations that make electrons heavier are left out."], "structure": {"cell": {"a": 5.318, "c": 10.509}, "sites": [["Cu", "4a", 0, 0, 0], ["Ge", "4b", 0, 0, 0.5], ["P", "8d", 0.2352, 0.25, 0.125]], "relaxed_in": "r²SCAN", "starting_structure": "a calculated one from the Alexandria database"}, "values": {"plasma_frequency_eV": 4.36, "rms_fermi_velocity_1e5_m_per_s": 4.82, "resistivity_times_mean_free_path_1e-16_ohm_m2": 14.3, "lowest_plasma_frequency_eV": 4.25, "highest_plasma_frequency_eV": 4.56, "resistivity_times_mean_free_path_along_best_axis_1e-16_ohm_m2": 14.0, "resistivity_times_mean_free_path_along_worst_axis_1e-16_ohm_m2": 14.5}, "ground_state": {"method": "r²SCAN", "program": "dft", "energy_above_hull_meV_per_atom": 60, "magnetic_order": "none"}, "notes_on_the_results": {"notes": ["The plasma frequency is 4.25 eV in the ab plane and 4.56 along c, with a root mean square of 4.36. On their own k-mesh, these sums have 0.58 states per eV and atom at the Fermi level.", "The resistivity times λ is 14.5 × 10⁻¹⁶ Ω m² in the ab plane and 14.0 along c, with a harmonic mean of 14.3."]}, "run_times": {"this_property": ["r²SCAN single point with band energies, 2 runs (8 atoms, 288 k-points): 14 s (bands at 153 k-points) and 17 s (bands at 66 k-points) on 4 vCPUs (AMD EPYC).", "r²SCAN single point with band energies (8 atoms, 288 k-points, bands at 320 k-points): 21 s on 16 vCPUs (AMD EPYC).", "BoltzTraP2, band interpolation and Boltzmann transport, 2 runs (8 atoms, 4 bands): 6 s (66 irreducible k-points) and 6 s (153 irreducible k-points) on 4 vCPUs (AMD EPYC).", "Together these used 8.5 vCPU-minutes."]}}